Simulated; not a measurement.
{"formula": "PdPuCl6", "space_group": "C2/m", "property": "effective masses", "method": {"name": "r²SCAN+rVV10 without spin–orbit coupling or phonons, as the bare bands' conductivity masses, averaged over each edge's carriers at 300 K", "program": "The DFT code and BoltzTraP2 26.3.1", "known_error": "We have no test on magnets or on bands as narrow as its electrons', whose masses depend strongly on the functional, and whose real carriers often hop as small polarons."}, "notes": ["A carrier's mass is the harmonic mean over directions.", "The distance to the next band is the least at one k-point, among the states within 0.1 eV of the edge.", "The moments are held in their order, which a real crystal may have lost at 300 K. Another order, even of nearly the same energy, can halve or double a heavy mass.", "Values are capped at 50 mₑ. A heavier mass is only rough, and the interpolation's noise can make it far too light.", "In reality an actinide's 5f bands are much changed by spin–orbit coupling and by correlation, which are left out, so the figures for any edge that is made of them are only a rough guide.", "The remaining notes are on the crystal's structure and ground state.", "A partly filled 5f shell has several states in r²SCAN, and a calculation can end in one that is up to 0.1 eV per atom above the lowest, with another gap and another ranking of the magnetic orders.", "r²SCAN puts the filled 5f levels of plutonium too high and the empty ones too low, so the real gap may be much wider than r²SCAN's, as it was by 1.5 to 2 eV in our tests of three dioxides.", "r²SCAN+rVV10 can choose the wrong magnetic order, or give one to a crystal that really has none."], "caution": "Some of these results are doubtful; see the notes after them.", "structure": {"cell": {"a": 6.635, "b": 10.45, "c": 6.66, "beta": 112.59}, "sites": [["Pd", "2a", 0, 0, 0], ["Pu", "2d", 0, 0.5, 0.5], ["Cl", "4i", 0.277, 0, 0.7313], ["Cl", "8j", 0.2117, 0.161, 0.2246]], "relaxed_in": "r²SCAN+rVV10", "starting_structure": "a calculated one from the Alexandria database"}, "values": {"electron_mass_mₑ": 21, "electron_masses_by_direction_mₑ": {"at 2° from a": 8.1, "along b": "over 50", "at 2° from the normal to the ab plane": "over 50"}, "electron_density_of_states_mass_mₑ": 15, "effective_density_of_conduction_states_at_300_K_per_cm3": 1.4e+21, "distance_to_the_next_conduction_band_of_its_spin_eV": 0.04, "hole_mass_mₑ": 2.3, "hole_masses_by_direction_mₑ": {"along [10−1]": 0.81, "along [101]": 13, "along b": "over 50"}, "hole_density_of_states_mass_mₑ": 9.7, "effective_density_of_valence_states_at_300_K_per_cm3": 7.6e+20, "distance_to_the_next_valence_band_of_its_spin_eV": 0.09}, "ground_state": {"method": "r²SCAN+rVV10", "program": "dft", "energy_above_hull_meV_per_atom": 55, "magnetic_order": "antiferromagnetic", "kind_of_order_is_decided_in_this_method": false}, "notes_on_the_results": {"notes": ["Electrons: 8.14 mₑ at 2° from a, 61 along b and 160 at 2° from the normal to the ab plane, with a harmonic mean of 20.6. Their density-of-states mass, with all bands and valleys, is 14.6 mₑ. At the edge's own wavevector, the next band of its spin lies 0.14 eV higher. Among the states within 0.1 eV of the edge, that vertical distance falls to about 0.04 eV.", "Holes: 0.81 mₑ along [10−1], 13.0 along [101] and 110 along b, with a harmonic mean of 2.28. Their density-of-states mass, with all bands and valleys, is 9.72 mₑ. At the edge's own wavevector, the next band of its spin lies 0.38 eV lower. Among the states within 0.1 eV of the edge, that vertical distance falls to about 0.09 eV.", "The gap of these bands, 0.85 eV, is well under HSE06's, 1.98, so their edges may be other states than the real ones, or have other shapes.", "The magnetic cell is twice as large as the crystal's primitive cell. That folds the bands, so the next band can be the same one, brought from another wavevector.", "The remaining notes are on the crystal's structure and ground state.", "The ground state's moments on plutonium are the spins alone, without the orbital moments that spin–orbit coupling brings. The real moments on plutonium, and their order, may be quite different, or they may vanish.", "The magnetic order is undecided, since the lowest states are too close to rank with confidence.", "The gap depends on the order: in r²SCAN+rVV10 and on the same k-points, another state, with a net moment of 4.0 μB per formula unit, has a gap that is 0.18 eV narrower."]}, "run_times": {"this_property": ["r²SCAN+rVV10 single point with band energies, 7 runs (16 atoms, 96 k-points, spin-polarised): from 39 s (bands at 44 k-points) to 3.8 min (bands at 289 k-points) on 16 vCPUs, summing to 13 min.", "BoltzTraP2, band interpolation and Boltzmann transport (16 atoms, 14 bands, 836 irreducible k-points): 31 s on 4 vCPUs (AMD EPYC).", "Together these used 3.4 vCPU-hours."]}}